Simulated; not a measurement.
{"formula": "YAl3(BO3)4", "space_group": "R32", "property": "the elastic constants, and the bulk, shear and Young's moduli", "method": {"name": "small strains, starting from the crystal as relaxed in rVV10", "program": "VASP 6.6.1", "run_in": "rVV10", "as_run": ["VASP strained the relaxed crystal, in rVV10."], "by_quantity": ["bulk modulus: rVV10, Hill's mean"], "in_general": "The cell is strained slightly along each independent direction, its atoms are relaxed, and the elastic constants are read from the stresses, in the ground state's own method and magnetic order. The moduli are Hill's means for a dense polycrystal at 0 K. They say how a perfect crystal gives at first, and nothing of when it yields or breaks. Our DFT code, VASP or ABINIT gives the forces and stresses, and our own scripts fit the constants to them. Outside our DFT code they also relax the atoms, and they correct VASP's stress for its cutoff."}, "notes": ["VASP strained the relaxed crystal, in rVV10."], "values": {"bulk_modulus_in_GPa": 188, "shear_modulus_in_GPa": 87, "Young's_modulus_in_GPa": 227}, "structure": {"cell": {"a": 9.374, "c": 7.31}, "sites": [["Y", "3a", 0, 0, 0], ["Al", "9d", 0.4452, 0, 0], ["B", "3b", 0, 0, 0.5], ["B", "9e", 0.5563, 0, 0.5], ["O", "9e", 0.1485, 0, 0.5], ["O", "9e", 0.4082, 0, 0.5], ["O", "18f", 0.0321, 0.8159, 0.1879]], "relaxed_in": "rVV10", "starting_structure": "a calculated one from the Materials Project"}, "notes_on_the_results": {"notes": ["Elastic constants in GPa (atoms relaxed under strains of about 1%, x along a and y in the plane of a and b): C₁₁ = 390, C₁₂ = 185, C₁₃ = 91.3, C₃₃ = 255, C₄₄ = 68.9, C₁₄ = 20.7.", "A polycrystal, by Hill's mean: bulk modulus 188 GPa, shear modulus 87.3 GPa, Young's modulus 227 GPa, Poisson's ratio 0.30."]}, "run_times": {"this_calculation": ["The learned potential PET-OMat, finite-difference Hessian to precondition DFT's relaxation, 5 runs (20 atoms): 9 to 14 s each on 4 vCPUs (Intel Xeon), summing to 60 s.", "VASP, rVV10 relaxation in a fixed cell for the elastic constants, 5 runs (20 atoms, 100 k-points): from 75 s (2 steps) to 9.4 min (4 steps) on 32 vCPUs, summing to 25 min.", "Together these used 13 vCPU-hours."]}}